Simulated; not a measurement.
{"formula": "CsDyS2", "space_group": "P6_3/mmc", "property": "relaxed structure and formation energy", "method": {"name": "r²SCAN+rVV10", "program": "our DFT code", "known_error": "On compounds with a large volume per atom in our tests, it missed measured formation enthalpies by 0.06 eV per atom and volumes by 1.7% on average. Its competing phases and elements may have used any of our builds. Put on one zero, their energies agreed within 0.13 meV per atom in nine of ten, but about one magnetic run in fifty ended in another state."}, "notes": ["A learned potential took the relaxation's first steps, and DFT finished it. No distortion of lower symmetry was looked for, except any that an order of spins or orbitals brings, so the crystal may be unstable against one.", "The hull is built from a list of measured and predicted phases of these elements, in the same method. Most of those were relaxed by a learned potential and then loosely by DFT, which in a few left the potential's cell as it was.", "Dy is calculated as trivalent, with its 4f electrons held in the core, so their moment and levels are left out. Its PAW file is pslibrary's, regenerated with an added f projector that was set by agreement with VASP.", "Holding 4f in the core leaves false steps in formation energy from one lanthanide to the next. The energy above the hull mostly cancels these steps. A frozen 4f shell overstates the lanthanides' contraction. In our r²SCAN tests against measured cells, insulators' volumes were typically 2% too large with Pr or Nd and 1 to 2% too small with Dy to Tm, against 0.5% too large with Y, La or Lu.", "The gap in r²SCAN+rVV10 is usually too narrow, but the 4f levels that are left out, above all Pr's and Tb's, can really lie inside a wide gap, and make the real one narrower still."], "structure": {"cell": {"a": 4.051, "c": 16.008}, "sites": [["Cs", "2c", "1/3", "2/3", 0.25], ["Dy", "2a", 0, 0, 0], ["S", "4f", "1/3", "2/3", 0.5916]], "relaxed_in": "r²SCAN+rVV10", "before_relaxation": {"source": "a calculated one from the Materials Project", "space_group": "P6_3/mmc", "cell": {"a": 4.075, "c": 16.118}, "sites": [["Cs", "2c", "1/3", "2/3", 0.25], ["Dy", "2a", 0, 0, 0], ["S", "4f", "1/3", "2/3", 0.5909]]}}, "values": {"formation_energy_eV_per_atom": -2.181, "energy_above_hull_meV_per_atom": 0, "band_gap_eV": 2.48, "gap_is_direct": false, "least_direct_gap_eV": 3.09, "density_g_per_cm3": 5.25, "volume_Å3_per_atom": 28.44, "magnetic_order_without_4f_moments": "none", "dimensions_of_bonding": 3, "is_polar": false, "nearest_neighbours_Å": {"Dy–S": 2.76, "Cs–S": 3.45}, "neighbours": {"Cs": "6 S at 3.45 Å [distorted CsS₆ trigonal prism]", "Dy": "6 S at 2.76 Å [DyS₆ octahedron, angles 86 to 94°]", "S": "3 Dy at 2.76 Å and 3 Cs at 3.45 Å"}, "lowest_mixture_of_other_formulas": [{"formula": "CsDy5S8", "space_group": "C2/m", "share_of_atoms": 0.7, "formation_energy_eV_per_atom": -2.348, "structure_is_from": "Alexandria"}, {"formula": "Cs2S", "space_group": "Pnma", "share_of_atoms": 0.3, "formation_energy_eV_per_atom": -1.279, "structure_is_from": "the Materials Project"}], "energy_above_that_mixture_meV_per_atom": -153}, "notes_on_the_results": {"notes": ["Through its 6 S, Dy shares edges with 6 Dy. That count leaves out Cs.", "The formation energy is relative to bcc Cs, hcp Dy (taken without spin, though weak 5d moments would lower that metal by about 20 meV per atom in r²SCAN with 4f frozen) and orthorhombic S₈.", "Another structure of this formula, one from the Materials Project in space group R-3m, lies 3 meV per atom above the crystal, which counts as a tie, and has nearly the same volume.", "The relaxed crystal is itself among the listed phases, one from the Materials Project, and the Materials Project or the COD lists a sample in its space group.", "No moments survive from a start with parallel spins.", "The band gap is indirect, from Γ to M. The least direct gap lies at M."]}, "run_times": {"relaxation_and_ground_state": ["Our DFT code, r²SCAN+rVV10 single point, 2 runs (8 atoms): 11 s (243 k-points) and 12 s (72 k-points, spin-polarised) on 4 vCPUs (AMD EPYC).", "Our DFT code, r²SCAN+rVV10 relaxation (8 atoms, 72 k-points, 5 steps): 15 s on 4 vCPUs (AMD EPYC).", "Our DFT code, r²SCAN+rVV10 single point with band energies, 2 runs (8 atoms, 72 k-points): 8 s (bands at 8 k-points) and 14 s (bands at 47 k-points) on 4 vCPUs (AMD EPYC).", "Together these used 4.0 vCPU-minutes."]}}